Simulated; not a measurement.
{"formula": "LiAc2IrO6", "space_group": "P2_1/c", "property": "electric field gradients and quadrupole couplings", "method": {"name": "r²SCAN", "program": "dft", "known_error": "These runs use the DFT code's usual PAW data, as the ground state did."}, "notes": ["The gradients are for atoms at rest. Vzz is the tensor's principal value of largest size. A coupling is the size of eQVzz/h, for the isotope's tabulated quadrupole moment Q (Stone, IAEA, INDC(NDS)-0833, 2021). A site's number counts its element's sites in the structure's order.", "Spin–orbit coupling is left out, which can move the gradients at and beside Ir. In our tests it moved some heavy elements' by next to nothing, and Bi's in Bi₂Se₃ by over half.", "We haven't compared a gradient at Ac with measurement, so the known error doesn't cover it.", "The gradients are those of the magnetic state, whose order, uneven filling of the orbitals or slight distortion can give a site a gradient or an asymmetry that the structure's symmetry forbids. Where it makes a site's atoms differ, the largest is given. An NQR line leaves out the hyperfine field of that order, which would split it.", "The gradient at Ir depends on how its open d shell is filled, which spin–orbit coupling, left out here, can change. In our tests on four salts of Fe with nearly degenerate d orbitals, the splittings were mostly 1.6 to 3 times too large.", "The remaining notes are on the crystal's structure and ground state.", "The ground state's two gaps alone don't show whether spin–orbit coupling has inverted the bands.", "Without a U, r²SCAN can turn an insulating oxide or halide with moments into a metal.", "The magnetic orders were compared without spin–orbit coupling, which is strong on Ir, and can change which is lowest.", "r²SCAN can give a metal moments that are too large, or that the real one lacks, and can choose the wrong order."], "caution": "Some of these results are doubtful; see the notes after them.", "structure": {"cell": {"a": 5.692, "b": 5.597, "c": 9.838, "beta": 125.63}, "sites": [["Li", "2a", 0, 0, 0], ["Ac", "4e", 0.2513, 0.0201, 0.7487], ["Ir", "2d", 0.5, 0, 0.5], ["O", "4e", 0.2017, -0.0021, 0.2566], ["O", "4e", 0.2637, 0.7226, 0.0297], ["O", "4e", 0.3087, 0.2367, 0.0292]], "relaxed_in": "r²SCAN", "starting_structure": "a guess, made by putting other elements into another crystal's structure, and relaxing or resizing it with learned potentials"}, "values": {"sites": {"Li": {"Vzz_1e21_V_per_m2": 0.03}, "Ac": {"Vzz_1e21_V_per_m2": -15.4, "asymmetry": 0.37}, "Ir": {"Vzz_1e21_V_per_m2": 21.8, "asymmetry": 0.92, "Vzz_axis": "at 36° to its shortest bond (to O)", "isotope": "191Ir", "quadrupole_coupling_size_MHz": 430, "highest_NQR_line_MHz": 243}, "O1": {"Vzz_1e21_V_per_m2": 6.94, "asymmetry": 0.25, "isotope": "17O", "quadrupole_coupling_size_MHz": 4.29, "highest_NQR_line_MHz": 1.27}, "O2": {"Vzz_1e21_V_per_m2": 7.0, "asymmetry": 0.28, "isotope": "17O", "quadrupole_coupling_size_MHz": 4.33, "highest_NQR_line_MHz": 1.28}, "O3": {"Vzz_1e21_V_per_m2": 6.14, "asymmetry": 0.07, "isotope": "17O", "quadrupole_coupling_size_MHz": 3.8, "highest_NQR_line_MHz": 1.14}}}, "ground_state": {"method": "r²SCAN", "program": "dft", "energy_above_hull_meV_per_atom": 0, "magnetic_order": "ferromagnetic"}, "notes_on_the_results": {"notes": ["By Löwdin's projections in the DFT code, Ir's d orbitals hold 6.78 electrons, and dxy + dx²−y² − (dxz + dyz)/2 − dz² is +0.32, with z along the axis of Vzz. These counts move charge from anions to cations, so they compare only between sites with like neighbours, and to about 0.03 electron. A positive imbalance makes Vzz more positive, but uneven p orbitals, which aren't counted, often outweigh it.", "The gradient at Ir is less sure than the known error says.", "At Li, Ac, O1, O2 and O3, a coarser mesh of k-points may change the gradient by up to a quarter, or by 0.04 × 10²¹ V/m² where it is small.", "At Li the asymmetry comes out as 0.56, and 7Li's coupling and highest NQR line as 0.031 and 0.016 MHz. Only Vzz is given as a value, and it shows only that the gradient is near zero, since in a metal so small a one may be mostly the k-mesh's noise.", "Where the asymmetry is near 1, Vzz's sign and axis say little.", "The remaining notes are on the crystal's structure and ground state.", "By the formula's charges, its Ir has four 5d electrons, and in an octahedron spin–orbit coupling usually leaves such an ion with no moment (J = 0). So the real crystal may well have no moments on Ir, and no order of them. In our tests K₂OsBr₆ and Ba₂YIrO₆ kept their moments even with the coupling, though both are really non-magnetic (Warzanowski et al., doi:10.1103/PhysRevB.108.125120, 2023; and Hammerath et al., arXiv:1707.06027, 2017)."]}, "run_times": {"this_property": ["r²SCAN single point with electric field gradients (20 atoms, 756 k-points, spin-polarised): 3.9 min on 16 vCPUs (Intel Xeon).", "r²SCAN single point with electric field gradients on a coarser k-mesh as a check (20 atoms, 350 k-points, spin-polarised): 2.1 min on 16 vCPUs (Intel Xeon).", "r²SCAN single point (20 atoms, 512 k-points, spin-polarised): 3.9 min on 16 vCPUs (Intel Xeon).", "Together these used 2.6 vCPU-hours."]}}